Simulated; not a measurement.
{"formula": "Ru2MoGe", "space_group": "P4/mmm", "property": "electric field gradients and quadrupole couplings", "method": {"name": "r²SCAN", "program": "dft", "known_error": "In our tests on 74 crystals, 83 quadrupole couplings of various elements lay typically 10% from the measured ones, and within 25% four times in five, though small ones can be far off."}, "notes": ["The gradients are for atoms at rest. Vzz is the tensor's principal value of largest size. A coupling is the size of eQVzz/h, for the isotope's tabulated quadrupole moment Q (Stone, IAEA, INDC(NDS)-0833, 2021)."], "caution": "Some of these results are doubtful; see the notes after them.", "values": {"sites": {"Ru": {"Vzz_1e21_V_per_m2": 1.63, "asymmetry": 0.0, "isotope": "101Ru", "quadrupole_coupling_size_MHz": 18.1, "highest_NQR_line_MHz": 5.42}, "Mo": {"Vzz_1e21_V_per_m2": 5.58, "asymmetry": 0.0, "isotope": "95Mo", "quadrupole_coupling_size_MHz": 2.97, "highest_NQR_line_MHz": 0.891}, "Ge": {"Vzz_1e21_V_per_m2": -4.38, "asymmetry": 0.0, "Vzz_axis": "along c", "isotope": "73Ge", "quadrupole_coupling_size_MHz": 20.8, "highest_NQR_line_MHz": 3.46}}}, "structure": {"cell": {"a": 2.908, "c": 6.626}, "sites": [["Ru", "2g", 0, 0, 0.2732], ["Mo", "1c", 0.5, 0.5, 0], ["Ge", "1d", 0.5, 0.5, 0.5]], "relaxed_in": "r²SCAN", "starting_structure": "a calculated one from the Alexandria database"}, "ground_state": {"method": "r²SCAN", "program": "dft", "energy_above_hull_meV_per_atom": 69, "magnetic_order": "none"}, "notes_on_the_results": {"notes": ["By Löwdin's projections, Ge's p orbital along the axis of Vzz holds 1.00 electrons, and the two across it 0.88 each on average. These counts move charge from anions to cations, so they compare only between sites with like neighbours, and to about 0.03 electron. In our tests an imbalance of under 0.2 electron followed the gradient poorly.", "At Ru and Mo, a coarser mesh of k-points may change the gradient by up to a quarter, or by 0.04 × 10²¹ V/m² where it is small."]}, "run_times": {"this_property": ["r²SCAN single point with electric field gradients (4 atoms, 17,496 k-points): 16 s on 16 vCPUs (Intel Xeon).", "r²SCAN single point with electric field gradients (4 atoms, 7,056 k-points): 15 s on 4 vCPUs (AMD EPYC).", "r²SCAN single point (4 atoms, 3,584 k-points): 12 s on 4 vCPUs (AMD EPYC).", "Together these used 6.1 vCPU-minutes."]}}